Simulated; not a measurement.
{"formula": "MgNi4O5(O2)2", "space_group": "P2/c", "property": "band gap", "method": {"name": "HSE06, without phonons or spin–orbit coupling", "program": "dft", "known_error": "In our tests on 44 magnetic insulators of 3d metals, HSE06 missed the measured gap, mostly an edge of absorption, by 0.7 eV on average, and was usually too wide."}, "notes": ["The least direct gap is taken within one spin.", "HSE06 can hold up moments and open a false gap in a compound that is really a metal, as many with one d electron or a mixed valence are.", "Coordinates of k are in the reciprocal axes of the conventional cell.", "The remaining notes are on the crystal's structure and ground state.", "r²SCAN+U can choose the wrong magnetic order, or give one to a crystal that really has none."], "caution": "The crystal's structure or ground state is in some doubt; see the notes after the results.", "values": {"band_gap_eV": 1.56, "gap_type": "indirect", "valence_top_at": "Γ", "conduction_bottom_at": "zone-boundary point k = (0.5, 0, 0)", "least_direct_gap_eV": 1.77, "least_direct_gap_at": "zone-boundary point k = (0.5, 0, 0)", "sizes_of_the_largest_moments_within_atomic_spheres_μB": {"Ni": 1.66, "O": 0.4}}, "structure": {"cell": {"a": 7.898, "b": 5.373, "c": 11.303, "beta": 132.33}, "sites": [["Mg", "2e", 0, 0.2253, 0.25], ["Ni", "4g", 0.2081, 0.4841, 0.0436], ["Ni", "4g", 0.359, 0.3994, 0.8445], ["O", "2f", 0.5, 0.5448, 0.25], ["O", "4g", 0.0912, 0.4302, 0.1424], ["O", "4g", 0.1883, 0.1373, 0.967], ["O", "4g", 0.222, 0.115, 0.8675], ["O", "4g", 0.3117, 0.3754, 0.4544]], "relaxed_in": "r²SCAN+U (U = 2.4 eV on Ni)", "starting_structure": "a calculated one from the Alexandria database"}, "ground_state": {"method": "r²SCAN+U", "program": "dft", "energy_above_hull_meV_per_atom": 225, "band_gap_eV": 0.31, "magnetic_order": "ferromagnetic"}, "notes_on_the_results": {"notes": ["Both edges belong to the majority spin.", "The remaining notes are on the crystal's structure and ground state.", "The crystal's relaxation moved far from the starting structure.", "The gap depends on the magnetic order: on the k-points of the final runs in r²SCAN+U, an order with opposed spins at +15.0 meV per Ni has a gap about 0.8 eV wider than the given order's."]}, "run_times": {"this_property": ["HSE06 single point with band energies (28 atoms, 24 k-points, bands at 8 k-points, spin-polarised): 2.3 min on 16 vCPUs (AMD EPYC)."]}}